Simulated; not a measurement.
{"formula": "Rb3NaV2O7", "space_group": "C2/m", "property": "spin–orbit splittings at the band edges", "method": {"name": "r²SCAN with spin–orbit coupling", "program": "dft", "known_error": "In our tests on 11 semiconductors with no atom heavier than tellurium, r²SCAN's split-off energies were typically 5% under the measured ones (in Carrier and Wei, arXiv:cond-mat/0403409), while its gaps are usually too narrow, and its spin splittings have had only one test against measurement (Sakano et al., arXiv:1205.3005)."}, "notes": ["The bands, and so the gap, were made self-consistent with spin–orbit coupling, with no atom moved.", "The crystal has an inversion, which with time reversal keeps every level twofold, so no band's spins are split.", "Coordinates of k are in the reciprocal axes of the conventional cell.", "The remaining notes are on the crystal's structure and ground state.", "In a chromate or an alkali metal's vanadate, the gap in r²SCAN can be too wide, as four were by 15 to 23% in our tests."], "structure": {"cell": {"a": 10.558, "b": 6.048, "c": 7.227, "beta": 100.07}, "sites": [["Rb", "2a", 0, 0, 0], ["Rb", "4i", 0.318, 0, 0.2938], ["Na", "2c", 0, 0, 0.5], ["V", "4i", 0.378, 0, 0.7872], ["O", "2b", 0, 0.5, 0], ["O", "4i", 0.2284, 0, 0.8362], ["O", "8j", 0.0972, 0.2717, 0.3353]], "relaxed_in": "r²SCAN", "starting_structure": "a calculated one, made by putting other elements into a structure from the Materials Project or the Crystallography Open Database and relaxing it with the learned potential PET-OMat"}, "values": {"r²SCAN_gap_without_the_coupling_eV": 3.85, "r²SCAN_gap_with_the_coupling_eV": 3.85, "valence_top_at": "zone-boundary point k = (0, 0, 0.5)", "conduction_bottom_at": "zone-boundary point k = (1, 0, 0)", "valence_spin_splitting_meV": 0, "valence_spin_splitting_coefficient_α_eV_Å": 0, "conduction_spin_splitting_meV": 0, "conduction_spin_splitting_coefficient_α_eV_Å": 0}, "ground_state": {"method": "r²SCAN", "program": "dft", "energy_above_hull_meV_per_atom": 0, "magnetic_order": "none"}, "notes_on_the_results": {"notes": ["Without the coupling, neither edge is a threefold level that lies clear of the other bands, so no split-off energy is given."]}, "run_times": {"this_property": ["r²SCAN+SOC single point with band energies (13 atoms, 48 k-points, with a search for the band edges over many further k-points): 14 s on 16 vCPUs (Intel Xeon)."]}}